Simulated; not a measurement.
{"formula": "Ag2ZnGeS4", "space_group": "I-4", "property": "phonon spectrum", "method": {"name": "harmonic phonons by finite displacements in r²SCAN", "program": "The DFT code for the forces and phonopy 4.13 for the interpolation, with our own scripts for the force constants and sums", "known_error": "In our tests of r²SCAN on insulators without moments, the highest optical frequency at Γ, without any longitudinal shift, was typically 1.3% from the measured one (91 crystals) and the entropy at 298 K 1.2% (62), with nine in ten within about 6 and 4%, but one soft polar mode was 30% too low."}, "notes": ["The force constants are from frozen waves at 4 distinct wavevectors, on a superlattice that is at least 11 Å across.", "The LO–TO splitting is from Born charges and ε∞ found by perturbation theory with r²SCAN.", "The optical frequencies at Γ are without the shift of the longitudinal modes.", "The sums over the modes are given whether or not the crystal survives to each temperature, and leave out anharmonicity and thermal expansion.", "An instability between the calculated wavevectors could be missed, as could a weak one to a uniform strain.", "The Debye temperature is that of a Debye spectrum with the same mean frequency, and can lie far from the usual one, which rests on the sound waves.", "The dispersion's lines are in the reciprocal axes of the conventional cell, and run from Γ up to the wave that doubles the primitive cell. A point with * is interpolated, which is least sure for the lowest branches, and can make a real mode imaginary. At ζ = 0 the longitudinal modes have their shift for that direction.", "Wavevectors q are in the reciprocal axes of the conventional cell.", "The remaining notes are on the crystal's structure and ground state.", "r²SCAN puts Cu's and Ag's filled d levels too high, so such a compound's gap is typically 0.6 to 1.1 eV too narrow, and can close."], "structure": {"cell": {"a": 5.743, "c": 10.414}, "sites": [["Ag", "2a", 0, 0, 0], ["Ag", "2c", 0, 0.5, 0.25], ["Zn", "2b", 0, 0, 0.5], ["Ge", "2d", 0, 0.5, 0.75], ["S", "8g", 0.2101, 0.2598, 0.6275]], "relaxed_in": "r²SCAN", "starting_structure": "a calculated one from the Materials Project"}, "values": {"has_imaginary_modes": false, "highest_frequency_cm-1": 397, "optical_frequencies_at_gamma_cm-1": [31, 31, 55, 63, 94, 94, 148, 148, 168, 216, 220, 220, 242, 274, 287, 287, 310, 358, 368, 373, 373], "highest_longitudinal_frequency_at_gamma_cm-1": 396, "frequencies_at_zone_boundary_cm-1": {"q = (1/2, 0, 1/2)": [32, 39, 47, 53, 60, 69, 84, 94, 116, 138, 142, 161, 199, 215, 230, 236, 272, 294, 302, 305, 357, 370, 379, 390], "q = (0, 0, 1)": [33, 33, 47, 51, 52, 52, 86, 86, 124, 138, 157, 157, 213, 213, 223, 232, 290, 296, 296, 297, 357, 373, 373, 397], "q = (1/2, 1/2, 0)": [38, 38, 43, 45, 50, 51, 86, 89, 124, 136, 159, 168, 205, 214, 217, 238, 268, 293, 296, 310, 362, 371, 379, 382]}, "dispersion_cm-1": {"(ζ, 0, 0)": {"ζ = 0": [0, 0, 0, 31, 31, 55, 63, 94, 95, 148, 152, 168, 216, 220, 223, 242, 274, 287, 305, 310, 358, 368, 373, 394], "ζ = 1/4*": [25, 32, 35, 41, 54, 62, 70, 92, 94, 142, 149, 168, 205, 219, 231, 237, 272, 288, 305, 308, 358, 369, 375, 392], "ζ = 1/2*": [38, 40, 45, 51, 62, 69, 82, 95, 111, 135, 144, 164, 198, 216, 230, 236, 273, 290, 304, 306, 357, 370, 380, 389], "ζ = 3/4*": [37, 42, 48, 48, 55, 59, 86, 92, 123, 139, 150, 158, 201, 214, 228, 235, 281, 292, 298, 304, 356, 372, 378, 392], "ζ = 1": [33, 33, 47, 51, 52, 52, 86, 86, 124, 138, 157, 157, 213, 213, 223, 232, 290, 296, 296, 297, 357, 373, 373, 397]}, "(ζ, ζ, 0)": {"ζ = 0": [0, 0, 0, 31, 31, 55, 63, 94, 95, 148, 152, 168, 216, 220, 223, 242, 274, 287, 305, 310, 358, 368, 373, 394], "ζ = 1/8*": [19, 21, 34, 36, 43, 57, 67, 92, 94, 147, 149, 168, 208, 219, 229, 239, 273, 287, 306, 309, 358, 369, 373, 393], "ζ = 1/4*": [30, 35, 40, 41, 61, 67, 79, 90, 97, 138, 151, 168, 203, 215, 233, 235, 270, 287, 306, 308, 359, 370, 374, 391], "ζ = 3/8*": [37, 40, 41, 44, 57, 59, 85, 89, 115, 135, 155, 168, 203, 212, 224, 238, 268, 289, 301, 310, 360, 371, 376, 386], "ζ = 1/2": [38, 38, 43, 45, 50, 51, 86, 89, 124, 136, 159, 168, 205, 214, 217, 238, 268, 293, 296, 310, 362, 371, 379, 382]}, "(0, 0, ζ)": {"ζ = 0": [0, 0, 0, 31, 31, 55, 63, 94, 94, 148, 148, 176, 220, 220, 230, 242, 274, 287, 287, 311, 358, 373, 373, 396], "ζ = 1/4*": [14, 14, 32, 33, 33, 55, 65, 93, 93, 149, 149, 173, 219, 219, 229, 241, 275, 288, 288, 310, 358, 373, 373, 396], "ζ = 1/2*": [24, 24, 40, 40, 48, 53, 81, 91, 91, 152, 152, 164, 216, 216, 226, 237, 279, 291, 291, 307, 358, 373, 373, 396], "ζ = 3/4*": [31, 31, 48, 48, 48, 51, 88, 88, 107, 151, 155, 155, 214, 214, 223, 234, 285, 294, 294, 302, 357, 373, 373, 397], "ζ = 1": [33, 33, 47, 51, 52, 52, 86, 86, 124, 138, 157, 157, 213, 213, 223, 232, 290, 296, 296, 297, 357, 373, 373, 397]}}, "density_of_states": {"bin_width_cm-1": 20, "percent_of_modes": [0, 9, 14, 3, 9, 2, 3, 7, 4, 1, 7, 8, 0, 4, 6, 7, 0, 4, 9, 4]}, "mean_frequency_cm-1": 190, "mean_frequency_by_element_cm-1": {"Ag": 68, "Zn": 142, "Ge": 206, "S": 259}, "debye_temperature_of_the_mean_frequency_K": 365, "widest_gap_cm-1": 45, "branch_groups": [{"branches": 9, "range_cm-1": [0, 124], "kinetic_energy_percent": {"Ag": 59, "Zn": 19, "S": 14}}, {"branches": 3, "range_cm-1": [134, 176], "kinetic_energy_percent": {"Ge": 35, "S": 28, "Zn": 24, "Ag": 13}}, {"branches": 4, "range_cm-1": [196, 242], "kinetic_energy_percent": {"S": 86}}, {"branches": 4, "range_cm-1": [267, 311], "kinetic_energy_percent": {"S": 84, "Zn": 12}}, {"branches": 1, "range_cm-1": [356, 362], "kinetic_energy_percent": {"S": 97}}, {"branches": 3, "range_cm-1": [368, 397], "kinetic_energy_percent": {"S": 71, "Ge": 29}}], "zero_point_energy_meV_per_atom": 35.4, "vibrational_free_energy_meV_per_atom": {"50 K": 34, "100 K": 29, "200 K": 8, "298 K": -24, "600 K": -162, "1000 K": -404}, "vibrational_entropy_J_per_K_mol_atoms": {"50 K": 6.2, "100 K": 14.0, "200 K": 26.3, "298 K": 35.0, "600 K": 51.5, "1000 K": 64.1}, "isochoric_heat_capacity_J_per_K_mol_atoms": {"50 K": 8.3, "100 K": 14.4, "200 K": 20.6, "298 K": 22.8, "600 K": 24.4, "1000 K": 24.7}, "isochoric_specific_heat_at_298_K_J_per_g_K": 0.378, "mean_on_site_force_constant_N_per_m": {"Ag": 45, "Zn": 104, "Ge": 244, "S": 144}, "rms_displacement_along_one_axis_at_298_K_Å": {"Ag": 0.173, "Zn": 0.124, "Ge": 0.099, "S": 0.118}, "rms_displacement_along_one_axis_at_0_K_Å": {"Ag": 0.055, "Zn": 0.05, "Ge": 0.042, "S": 0.053}, "rms_displacement_by_axis_at_298_K_Å": {"Ag": {"c": 0.179, "perpendicular to c": 0.17}, "Zn": {"c": 0.125, "perpendicular to c": 0.124}, "Ge": {"c": 0.101, "perpendicular to c": 0.099}, "S": {"c": 0.127, "perpendicular to c": 0.113}}}, "measured": ["Measured on Ag2ZnGeS4 (phase not stated): standard entropy 336.3 J/(mol K) (298 K).", "Measured on Ag2ZnGeS4 (phase not stated): standard entropy 336.3 J/(mol K), or 42.04 J/(K·mol of atoms) (298 K)."], "ground_state": {"method": "r²SCAN", "program": "dft", "energy_above_hull_meV_per_atom": 0, "magnetic_order": "none"}, "notes_on_the_results": {"notes": ["The zone's boundary is listed only where a wave doubles the cell. The softest mode there has 68% of its kinetic energy on Ag and 17% on S. Ag moves furthest."]}, "run_times": {"this_property": ["r²SCAN single point, 15 runs (8 atoms, 128 k-points): 16 to 25 s each on 4 vCPUs (AMD EPYC), summing to 5.7 min.", "r²SCAN single point, 44 runs (16 atoms, 64 k-points): 14 to 31 s each on 16 vCPUs (AMD EPYC), summing to 13 min.", "r²SCAN DFPT permittivity and Born charges with their ground state (8 atoms, 128 k-points, further k-points of its own for the field's response): 32 s on 16 vCPUs (AMD EPYC).", "phonopy, phonon spectrum and thermal properties from given force constants (8 atoms): 2 s on 4 vCPUs (AMD EPYC).", "phonopy, phonon density of states from given force constants (8 atoms): 2 s on 4 vCPUs (AMD EPYC).", "phonopy, phonon dispersion from given force constants (8 atoms): 1 s on 4 vCPUs (AMD EPYC).", "Together these used 4.0 vCPU-hours."]}}